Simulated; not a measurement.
{"formula": "SrNiGeSi2", "space_group": "I4mm", "property": "plasma frequency and Fermi velocity", "method": {"name": "r²SCAN", "program": "The DFT code and BoltzTraP2 26.3.1", "known_error": "In our tests on 28 metals, its plasma frequencies missed the measured ones by 13% in the median and were mostly too high, most of all in the magnets Fe and FeSn, at 1.7 and 2.6 times the measured."}, "notes": ["BoltzTraP2 interpolated the bands from 1391 irreducible k-points. The sums over the Fermi surface are at 300 K, without spin–orbit coupling. The plasma frequency is Drude's, unscreened. All electrons are taken to have one mean free path λ, which isn't calculated. Correlations that make electrons heavier are left out."], "structure": {"cell": {"a": 4.214, "c": 9.952}, "sites": [["Sr", "2a", 0, 0, 0], ["Ni", "2a", 0, 0, 0.3464], ["Ge", "2a", 0, 0, 0.5922], ["Si", "4b", 0, 0.5, 0.2501]], "relaxed_in": "r²SCAN", "starting_structure": "a calculated one from the Open Quantum Materials Database"}, "values": {"plasma_frequency_eV": 4.6, "rms_fermi_velocity_1e5_m_per_s": 6.7, "resistivity_times_mean_free_path_1e-16_ohm_m2": 16.5, "lowest_plasma_frequency_eV": 3.54, "highest_plasma_frequency_eV": 5.04, "resistivity_times_mean_free_path_along_best_axis_1e-16_ohm_m2": 14.3, "resistivity_times_mean_free_path_along_worst_axis_1e-16_ohm_m2": 23.5}, "ground_state": {"method": "r²SCAN", "program": "dft", "energy_above_hull_meV_per_atom": 58, "magnetic_order": "none"}, "notes_on_the_results": {"notes": ["The plasma frequency is 5.04 eV in the ab plane and 3.54 along c, with a root mean square of 4.60. On their own k-mesh, these sums have 0.32 states per eV and atom at the Fermi level.", "The resistivity times λ is 14.3 × 10⁻¹⁶ Ω m² in the ab plane and 23.5 along c, with a harmonic mean of 16.5."]}, "run_times": {"this_property": ["r²SCAN single point with band energies, 5 runs (5 atoms, 512 k-points): from 14 s (bands at 89 k-points) to 27 s (bands at 320 k-points) on 4 vCPUs (AMD EPYC), summing to 1.9 min.", "r²SCAN single point with band energies, 2 runs (5 atoms, 512 k-points): 10 s (bands at 556 k-points) and 13 s (bands at 1,391 k-points) on 16 vCPUs (AMD EPYC).", "BoltzTraP2, band interpolation and Boltzmann transport, 4 runs (5 atoms, 3 bands): from 8 s (210 irreducible k-points) to 16 s (1,391 irreducible k-points) on 4 vCPUs (Intel Xeon), summing to 42 s.", "Together these used 17 vCPU-minutes."]}}